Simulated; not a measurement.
{"formula": "Li2SrPuBr8", "space_group": "P-1", "property": "effective masses", "method": {"name": "r²SCAN+rVV10 without spin–orbit coupling or phonons, as the bare bands' conductivity masses, averaged over each edge's carriers at 300 K", "program": "The DFT code and BoltzTraP2 26.3.1"}, "notes": ["A carrier's mass is the harmonic mean over directions.", "The distance to the next band is the least at one k-point, among the states within 0.1 eV of the edge.", "A density-of-states mass is that of one band with both spins which would hold as many carriers.", "The moments are held in their order, which a real crystal may have lost at 300 K. Another order, even of nearly the same energy, can halve or double a heavy mass.", "Values are capped at 50 mₑ. A heavier mass is only rough, and the interpolation's noise can make it far too light.", "In reality an actinide's 5f bands are much changed by spin–orbit coupling and by correlation, which are left out, so the figures for any edge that is made of them are only a rough guide.", "Coordinates of k are in the reciprocal axes of the conventional cell.", "The remaining notes are on the crystal's structure and ground state.", "A partly filled 5f shell has several states in r²SCAN, and a calculation can end in one that is up to 0.1 eV per atom above the lowest, with another gap and another ranking of the magnetic orders.", "r²SCAN puts the filled 5f levels of plutonium too high and the empty ones too low, so the real gap may be much wider than r²SCAN's, as it was by 1.5 to 2 eV in our tests of three dioxides.", "r²SCAN+rVV10 can choose the wrong magnetic order, or give one to a crystal that really has none."], "caution": "Some of these results are doubtful; see the notes after them.", "values": {"electron_mass_mₑ": 50, "electron_masses_by_direction_mₑ": {"at 20° from the normal to the ab plane": 24, "at 25° from a": "over 50", "at 24° from [1−10]": "over 50"}, "electron_density_of_states_mass_mₑ": 9.6, "effective_density_of_conduction_states_at_300_K_per_cm3": 7.5e+20, "conduction_bottom_at": "zone-boundary point k = (0, 0, 0.5)", "distance_to_the_next_conduction_band_of_its_spin_eV": 0.26, "distance_to_the_conduction_bottom_of_the_other_spin_eV": 1.15, "hole_mass_mₑ": 3.9, "hole_masses_by_direction_mₑ": {"at 22° from a": 1.8, "at 22° from [1−10]": 8.9, "at 18° from the normal to the ab plane": 11}, "hole_density_of_states_mass_mₑ": 3.3, "effective_density_of_valence_states_at_300_K_per_cm3": 1.5e+20, "valence_top_at": "Γ", "distance_to_the_next_valence_band_of_its_spin_eV": 0.03, "distance_to_the_valence_top_of_the_other_spin_eV": 0.1}, "structure": {"cell": {"a": 6.705, "b": 6.888, "c": 8.858, "alpha": 71.45, "beta": 89.33, "gamma": 79.03}, "sites": [["Li", "2i", 0.4613, 0.3488, 0.1748], ["Sr", "1a", 0, 0, 0], ["Pu", "1b", 0, 0, 0.5], ["Br", "2i", 0.0922, 0.269, 0.2037], ["Br", "2i", 0.1296, 0.2296, 0.669], ["Br", "2i", 0.3766, 0.751, 0.5466], ["Br", "2i", 0.4176, 0.736, 0.0679]], "relaxed_in": "r²SCAN+rVV10", "starting_structure": "a calculated one from the Alexandria database"}, "ground_state": {"method": "r²SCAN+rVV10", "program": "dft", "energy_above_hull_meV_per_atom": 53, "magnetic_order": "ferromagnetic", "kind_of_order_is_decided_in_this_method": false}, "notes_on_the_results": {"notes": ["Electrons, whose edge lies at the zone-boundary point k = (0, 0, 0.5): 23.8 mₑ at 20° from the normal to the ab plane, 86 at 25° from a and 150 at 24° from [1−10], with a harmonic mean of 49.6. Their density-of-states mass, that of one band with both spins which would hold as many carriers as all their valleys do, is 9.62 mₑ. At the edge's own wavevector, the next band of its spin lies 0.35 eV higher. Among the states within 0.1 eV of the edge, that vertical distance falls to about 0.26 eV. The other spin's edge lies about 1.15 eV higher.", "HSE06 puts the valence top at zone-boundary point k = (0, 0, 0.5), so the holes' masses may differ from these.", "The gap of these bands, 0.89 eV, is well under HSE06's, 1.95, so their edges may be other states than the real ones, or have other shapes.", "The remaining notes are on the crystal's structure and ground state.", "The ground state's moments on plutonium are the spins alone, without the orbital moments that spin–orbit coupling brings. The real moments on plutonium, and their order, may be quite different, or they may vanish.", "The magnetic order is undecided, since the lowest states are too close to rank with confidence."], "on_the_method": {"known_error": "We have no test on magnets or on bands as narrow as its electrons' and holes', whose masses depend strongly on the functional, and whose real carriers often hop as small polarons."}}, "run_times": {"this_property": ["r²SCAN+rVV10 single point with band energies, 5 runs (12 atoms, 120 k-points, spin-polarised): from 64 s (bands at 74 k-points) to 3.9 min (bands at 320 k-points) on 16 vCPUs, summing to 13 min.", "BoltzTraP2, band interpolation and Boltzmann transport (12 atoms, 13 bands, 565 irreducible k-points): 10 s on 4 vCPUs (AMD EPYC).", "Together these used 3.6 vCPU-hours."]}}